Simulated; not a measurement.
{"formula": "Ti2Se", "space_group": "Pnnm", "property": "core-level shift in X-ray photoemission", "of": {"line": "Ti 2p", "reference": "titanium, in space group 194"}, "method": {"name": "r²SCAN without spin–orbit coupling, with a core electron lifted to the Fermi level on one atom in a supercell of 144 atoms, and the valence electrons relaxed (ΔSCF). Our own script subtracts the reference crystal's result", "program": "VASP 6.6.1", "known_error": "Our only tests on magnets were ten lines of Fe, Co, Ni, NiO, Co₃Sn₂S₂, CuBi₂O₄ and VN (to which r²SCAN gives moments), of which divalent Cu's lay 1.5 eV below the measured one, and the others from 0.7 below to 0.4 above, while in ionic oxides without moments most lines were about 1 eV too high."}, "notes": ["The sites of Ti are numbered as the structure lists them, and a value without a site is the mean over its atoms.", "A positive shift is a higher binding energy than the reference's. The initial-state part is from the level's depth in the ground state, and the screening part is positive where the hole is screened less well than in the reference. Satellites, vibrations and surfaces are left out.", "The level's depth is from the crystal's own cell, and the screening part from two runs of the supercell with the same settings, with the hole and without. There the hole's atom is a species of its own, and the others may have softer PAW files.", "The reference was calculated at its measured structure."], "caution": "The crystal's structure or ground state is in some doubt; see the notes after the results.", "values": {"binding_energy_from_the_fermi_level_eV": 453.76, "binding_energy_shift_eV": -0.04, "initial_state_part_eV": 0.05, "screening_part_eV": -0.09, "binding_energy_from_the_fermi_level_by_site_eV": {"Ti1": 453.71, "Ti2": 453.52, "Ti3": 453.8, "Ti4": 453.94, "Ti5": 453.69, "Ti6": 453.9}, "binding_energy_shift_by_site_eV": {"Ti1": -0.09, "Ti2": -0.28, "Ti3": 0.0, "Ti4": 0.14, "Ti5": -0.11, "Ti6": 0.1}, "initial_state_part_by_site_eV": {"Ti1": -0.06, "Ti2": -0.28, "Ti3": 0.03, "Ti4": 0.28, "Ti5": 0.13, "Ti6": 0.2}, "screening_part_by_site_eV": {"Ti1": -0.03, "Ti2": 0.0, "Ti3": -0.03, "Ti4": -0.14, "Ti5": -0.24, "Ti6": -0.1}, "counted_from": "the Fermi level", "reference_counted_from": "the Fermi level"}, "structure": {"cell": {"a": 11.722, "b": 14.488, "c": 3.439}, "sites": [["Ti", "4g", 0.0291, 0.1086, 0], ["Ti", "4g", 0.0867, 0.5765, 0], ["Ti", "4g", 0.3129, 0.7055, 0], ["Ti", "4g", 0.3554, 0.4795, 0], ["Ti", "4g", 0.3861, 0.9257, 0], ["Ti", "4g", 0.4069, 0.2382, 0], ["Se", "4g", 0.0662, 0.294, 0], ["Se", "4g", 0.1878, 0.8501, 0], ["Se", "4g", 0.2544, 0.0863, 0]], "relaxed_in": "r²SCAN", "starting_structure": "a measured one from the Crystallography Open Database"}, "ground_state": {"method": "r²SCAN", "program": "our DFT code", "energy_above_hull_meV_per_atom": 0, "magnetic_order": "antiferromagnetic", "kind_of_order_is_decided_in_this_method": false}, "notes_on_the_results": {"notes": ["The spins were started in the crystal's antiferromagnetic order. The reference, titanium, is calculated with no moments allowed, so any shift includes what the moments themselves do. The hole changes its atom's valence moment from 0.2 to 1.8 μB at Ti5. A real line then has satellites, and this is the energy of its best screened part.", "The remaining notes are on the crystal's structure and ground state.", "The magnetic order is undecided, since the lowest states are too close to rank with confidence. Only some starts reach its moments, and DFT often gives such a metal moments that the real one lacks, so this one's may not be real."]}, "run_times": {"this_property": ["VASP, r²SCAN ground state with its core levels, 2 runs: 37 s (2 atoms, 6,776 k-points) and 4.5 h (72 atoms, 90 k-points, spin-polarised) on 16 vCPUs.", "VASP, r²SCAN ΔSCF core-level binding energy from a ground state and a core-hole run, 6 runs: from 8.3 min (36 atoms, 4×4×4 k-mesh) to 5.1 h (144 atoms, 16 k-points, spin-polarised) on 16 vCPUs (AMD EPYC), summing to 21 h.", "VASP, r²SCAN ΔSCF core-level binding energy from a ground state and a core-hole run (144 atoms, 16 k-points, spin-polarised): 6.9 h on 32 vCPUs (AMD EPYC).", "Together these used 622 vCPU-hours.", "Its runs, timed or not, include those on its reference."]}}